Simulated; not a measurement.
{"formula": "RbTi2(PO4)3", "space_group": "R-3c", "property": "the elastic constants, and the bulk, shear and Young's moduli, in HSE06", "method": {"name": "small strains in HSE06, starting from the crystal as relaxed in HSE06", "program": "dft", "run_in": "HSE06", "as_run": ["The DFT code strained the relaxed crystal in HSE06. Its stresses are corrected for a coarse k-mesh by runs of r²SCAN."], "in_general": "The crystal is relaxed in HSE06, with D3 dispersion if its ground state is in HSE06+D3 or has layers, chains or molecules, and strained slightly along each independent direction, in its magnetic order. Each cell's atoms are relaxed on a coarse k-mesh, and r²SCAN's change of stress on a fine one corrects for that, except in magnetic, correlated or nearly gapless insulators. The moduli are Hill's means at 0 K. The DFT code relaxes the crystal and each strained cell's atoms, and gives the stresses. Our own scripts combine them and fit the constants."}, "notes": ["The DFT code strained the relaxed crystal in HSE06. Its stresses are corrected for a coarse k-mesh by runs of r²SCAN."], "structure": {"cell": {"a": 8.34, "c": 23.547}, "sites": [["Rb", "6b", 0, 0, 0], ["Ti", "12c", 0, 0, 0.1511], ["P", "18e", 0.2803, 0, 0.25], ["O", "36f", 0.0306, 0.2002, 0.8984], ["O", "36f", 0.0623, 0.2107, 0.1992]], "relaxed_in": "HSE06", "starting_structure": "a measured one from the Crystallography Open Database"}, "values": {"bulk_modulus_in_HSE06_in_GPa": 132, "shear_modulus_in_HSE06_in_GPa": 65, "Young's_modulus_in_HSE06_in_GPa": 167}, "notes_on_the_results": {"notes": ["Elastic constants in GPa (atoms relaxed under strains of about 1%, x along a and y in the plane of a and b): C₁₁ = 187, C₁₂ = 77.1, C₁₃ = 111, C₃₃ = 246, C₄₄ = 87.5, C₁₄ = −10.9.", "A polycrystal, by Hill's mean: bulk modulus 132 GPa, shear modulus 64.6 GPa, Young's modulus 167 GPa, Poisson's ratio 0.29.", "Held at HSE06's lattice and not its own, and with its atoms relaxed, r²SCAN gives a bulk modulus of 130 GPa and a shear modulus of 62.2 GPa."]}, "run_times": {"this_calculation": ["r²SCAN relaxation in a fixed cell for the elastic constants, 5 runs (36 atoms, 50 k-points): from 15 s (6 steps) to 46 s (7 steps) on 16 vCPUs, summing to 2.3 min.", "HSE06 relaxation in a fixed cell for the elastic constants, 4 runs (36 atoms, 2×2×2 k-mesh, 5 steps): 22 to 29 s each on 16 vCPUs (AMD EPYC), summing to 98 s.", "r²SCAN single point for the elastic constants, 4 runs (36 atoms, 2×2×2 k-mesh): 8 to 16 s each on 4 vCPUs (AMD EPYC), summing to 54 s.", "r²SCAN single point for the elastic constants, 4 runs (36 atoms, 50 k-points): 7 to 15 s each on 16 vCPUs, summing to 39 s.", "Together these used 77 vCPU-minutes."]}}